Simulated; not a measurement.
{"formula": "AgGaSe2", "space_group": "I-42d", "property": "the gap and the moments in HISS, a hybrid with two range separations", "method": {"name": "a middle-range hybrid, starting from the crystal as relaxed in r²SCAN", "program": "dft", "run_in": "HISS", "in_general": "HISS has exact exchange only at middle range (Lucero et al., 2012). Spin–orbit coupling and zero-point motion are left out. Allowing for those, in our tests it usually beat HSE06 in main-group semiconductors above 1.5 eV (tetrahedral ones mostly within 0.3), copper and silver halides, and wide-gap ionic crystals, though there it stays too narrow. Narrower gaps were too wide, and transition-metal oxides' by up to 3 eV. The DFT code gives the levels and the moments, and our own scripts find the band edges among them.", "caveats": ["The authors of HISS fitted its three parameters partly to the band gaps of a small set of solids, and this crystal may have been among them."]}, "notes": ["The DFT code calculated the crystal as relaxed in r²SCAN, with no atom moved, in HISS, which has exact exchange only at middle range, on PBE: at most 36%, where two electrons are 0.8 Å apart, and none where they meet or are far apart."], "values": {"band_gap_by_HISS_in_eV": 1.83, "excess_of_the_least_direct_gap_over_the_band_gap_by_HISS_in_eV": 0}, "structure": {"cell": {"a": 6.016, "c": 10.995}, "sites": [["Ag", "4a", 0, 0, 0], ["Ga", "4b", 0, 0, 0.5], ["Se", "8d", 0.2823, 0.25, 0.125]], "relaxed_in": "r²SCAN", "starting_structure": "a measured one from the Crystallography Open Database"}, "notes_on_the_results": {"notes": ["Band gap (HISS): 1.83 eV, direct, at Γ. r²SCAN's own gap is 0.84 eV, and direct."]}, "run_times": {"this_calculation": ["HISS single point with band energies (8 atoms, 75 k-points, bands at 3 k-points): 48 s on 16 vCPUs (AMD EPYC)."]}}